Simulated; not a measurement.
{"fragment": "CH3CHC", "formula": "C3H4", "face": "Ru(10-11)", "about": "Part of a network of reactions for the thermal atomic layer deposition of Ru on itself. The slab was cut from the crystal at rev-vdW-DF2's lattice (a = 2.711, c = 4.276 Å), and is 6.5 Å thick, with its lowest 50% of atoms held. In rev-vdW-DF2 its surface energy is 10% above that of the lowest face that was tried, (0001). In rev-vdW-DF2's tests of this slab with Cl, CO and an adatom, a finer k-mesh than the energies' moved an energy of adsorption by up to 0.02 eV (1.0%), a wider cell (where the site was the same) by 0.008 eV (0.4%), and more held layers by 0.09 eV (4.8%), where the percentages are of those energies' mean size.", "method": "Plane-wave PAW DFT. rev-vdW-DF2 made the structures and vibrations, from starts that learned potentials proposed, and r²SCAN+rVV10, optB88-vdW and RPBE are single points on those structures. optB88-vdW is close kin to rev-vdW-DF2, so their agreement shows little, and RPBE has no dispersion, so it binds large fragments too weakly. A star marks what is adsorbed. Each fragment is alone in its cell on a clean face, where a film that grows is crowded and rough. Energies are electronic, with no zero-point energy unless they say so. The slab is Ru56, with its lowest 28 atoms held, in a cell of 0.93 nm² by 22.5 Å, with a dipole correction. Its k-mesh is 2×2 shifted for structures and 3×3 for energies, which are extrapolated from a Gaussian smearing of 0.2 eV. Each energy had a search for lower electronic states. rev-vdW-DF2's also tested for a magnet, and the other methods have spin only where it found one. Free molecules and solids were relaxed in rev-vdW-DF2 too, in cells and meshes of their own, and each method has one cutoff for them and the slab. Atoms count as bonded within 1.22 times the sum of their covalent radii plus 0.1 Å, and hollows of different stacking aren't told apart. Wavenumbers are with the slab held still, so by the reduced mass the stretch of a bond to one of its atoms is too low, by up to about half where that atom is much the lighter.", "search": "The learned potential PET-MAD relaxed 112 starts, which were made by docking it at random sites. It then tried 64 changes to the lowest. Another learned potential relaxed 144 more starts. DFT relaxed 5 of the proposed structures.", "known_errors": ["Against 9 binding energies of H, O and small molecules on Ru, Rh and Ir, derived from measurements, the mean absolute error was 0.33 eV (29% of the mean size) in rev-vdW-DF2, 0.49 (43%) in r²SCAN+rVV10, 0.33 (29%) in optB88-vdW and 0.29 (25%) in RPBE. In rev-vdW-DF2, all of them were too strong. RPBE's error is mostly that of NH₃ and two alkanes, which it binds too weakly or not at all. In rev-vdW-DF2, 7 differences between them of over 0.2 eV (0.61 on average) were 25% off, and 100% had the right sign. So rev-vdW-DF2 missed our pass mark (0.2 eV and 25%, with differences under 50% off and 85% right in sign). Trends between faces are barely tested. No measured case had a halogen, a precursor or a large ligand, or was on Mo or a compound.", "A random 75 early fragments were searched again, about three times as hard and from another seed. In rev-vdW-DF2 that found a state over 0.1 eV lower (3% of a mean formation energy) in 6 of them, by at most 0.8 eV. The larger ones among them had had about 50 to 65 starts on PET-MAD, where later ones have 112."], "formation_energy_eV": {"reaction": "3 CH4(g) → CH3CHC* + 4 H2(g)", "rev-vdW-DF2": 1.61, "r²SCAN+rVV10": 1.79, "optB88-vdW": 1.7, "RPBE": 2.7, "range": "1.09 eV, 56% of their mean size (0.18 eV without RPBE)", "signs": "agree"}, "in_rev-vdW-DF2": {"bonded": "C to 4 Ru; C to 1 Ru", "bonds_to_the_slab_Å": {"C1–Ru(s)": [2.12, 2.13, 2.17, 2.17], "C2–Ru(s)": [2.29]}, "own_bonds_Å": {"C1–C2": 1.43, "C2–H3": 1.1, "C2–C4": 1.51, "C4–H5": 1.1, "C4–H6": 1.1, "C4–H7": 1.1}, "bader_charge_e": -0.58, "bader_charges_e": {"C1": -0.58, "C2": -0.08, "H3": 0.03, "C4": 0.03, "H5": 0.01, "H6": 0.02, "H7": -0.01}, "work_function_eV": {"clean": 5.2, "with_it": 4.75}, "d_band_centre_of_the_bonded_atoms_when_clean_eV": -1.38, "largest_move_of_a_slab_atom_Å": 0.08, "wavenumbers_cm-1": "76 116 174 241 264 333 440 509 794 885 990 1039 1186 1323 1346 1398 1425 2896 2948 2965 2996", "poses_and_their_eV_above_it_on_the_structures_mesh": [["C to 4 Ru; C to 1 Ru", 0.0], ["C to 3 Ru; C to 1 Ru", 0.14]], "structure_Å": "C1 0.00 0.00 0.89; C2 0.76 0.62 1.92; H3 1.60 0.05 2.34; C4 0.20 1.65 2.88; H5 -0.12 1.14 3.81; H6 0.96 2.40 3.14; H7 -0.67 2.18 2.45; Ru(s) 1.25 1.33 -0.21; Ru(s) 1.24 -1.36 -0.26; Ru(s) -1.44 1.36 0.01; Ru(s) -1.40 -1.37 0.06"}, "run_times": ["a search for a fragment's poses with the learned potential PET-MAD (63 atoms): 250 s on 16 vCPUs (AMD EPYC).", "relaxations with a learned potential, and not DFT (63 atoms): 23 s on one shared H100.", "rev-vdW-DF2 relaxation of a slab, 6 runs (56 to 63 atoms): 27 to 340 s each on 16 vCPUs (AMD EPYC, Intel Xeon).", "rev-vdW-DF2 single point on a slab, with a search for lower electronic states, 3 runs (56 to 63 atoms): 19 to 710 s each on 16 vCPUs (AMD EPYC, Intel Xeon).", "r²SCAN+rVV10 single point on a slab, with a search for lower electronic states, 2 runs (56 to 63 atoms): 134 to 160 s each on 16 vCPUs (AMD EPYC, Intel Xeon).", "optB88-vdW single point on a slab, with a search for lower electronic states, 2 runs (56 to 63 atoms): 45 to 118 s each on 16 vCPUs (AMD EPYC, Intel Xeon).", "RPBE single point on a slab, with a search for lower electronic states, 2 runs (56 to 63 atoms): 30 to 65 s each on 16 vCPUs (AMD EPYC, Intel Xeon).", "rev-vdW-DF2 force constants of an adsorbate by finite differences in the DFT code, 2 runs (63 atoms): 247 to 283 s each on 16 vCPUs (AMD EPYC, Intel Xeon)."]}